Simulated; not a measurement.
{"stack_from_the_bottom_up": "Al-terminated CuAl2(110) | one sheet of h-BN | Al-terminated CuAl2(110)", "subject": "The electrical resistance and the adhesion of a thin crystalline layer between two conductors, as at the floor of a via in a chip's wiring.", "series": ["Conductors on both sides of one sheet of h-BN (what changes is the conductor, and with it the match of the lattices)", "Liners between two crystals of Al-terminated CuAl2(110) (what changes is the liner, which is one sheet, a film of about 1 nm, or a few such films)"], "method": {"structure": "Plane-wave PAW r²SCAN+rVV10 in our DFT code, at 0 K, with a smooth cutoff centred on 510 eV and no spin–orbit coupling. The slab has 40 atoms and 21 Å², with vacuum beyond it and a dipole correction. Its crystals share one plane lattice, at which each bulk was relaxed along the normal. Each lead's outer planes keep that bulk's spacing, and the upper ones move as one block. The rest was relaxed with 36 k-points in the plane and 0.2 eV of Gaussian smearing, without spin.", "search": "The learned potentials PET-MAD-XS and PET-MAD proposed forms, in 495 relaxations and short anneals. Those varied each crystal's translation and twin, and the number of each lead's atoms at its face (by whole formula units), which come from or go to its bulk. 2 of 2 independent searches ended within 0.01 J/m² of PET-MAD's lowest. r²SCAN+rVV10 relaxed 3 forms, and the lowest that kept both leads' crystals whole is given. The faces, their terminations and orientation, and the repeat were chosen, and not searched. The interfaces were kept sharp, so mixing and reaction weren't tried.", "resistance": "Landauer transmission at zero bias between two semi-infinite perfect crystals, from plane-wave PAW DFT in our DFT code, in r²SCAN, PBEsol and LAK (the meta-GGA of Lebeda, Aschebrock and Kümmel), all on one structure. The junction's potential comes from a slab of 70 atoms, with about 15 Å or more of each crystal, k-points that span 38 Å or more, a Gaussian smearing of 0.1 eV and no search for lower electronic states. Each crystal's potential comes from a bulk run of its own. The plane waves fade out smoothly around 510 eV in r²SCAN, 480 eV in PBEsol and 570 eV in LAK. The conductance per area, G, is averaged over the electrons' energies at 300 K, with the atoms at rest, and is summed over 6,425 inequivalent k-points in r²SCAN, which the program refined. With G₁ and G₂ the perfect crystals' ballistic conductances, the specific resistance is 1/G − (1/G₁ + 1/G₂)/2, a formula that takes the arriving electrons' directions to be randomised. 1 fΩ m² is 10⁻¹⁵ Ω m².", "adhesion": "The work of adhesion parts two materials. A bare lead is left with a perfect, pure face, for which any atoms come from or go to its bulk, and a film stays on its other side. The stack has the same layers from both ends, so only its upper side was parted. Each half keeps the stack's plane lattice, and was shaken and relaxed by r²SCAN+rVV10, with no search for reconstructions. The energies are single points with 80 k-points and 0.15 eV of smearing, extrapolated to none, each with a search for lower electronic states, which tries other magnetic orders in r²SCAN+rVV10 only. rev-vdW-DF2 and vdW-DF-cx use r²SCAN+rVV10's structures, scaled evenly to their own mean volume of the two leads."}, "checks_and_errors": {"resistance": "This method missed its lab check. On sharp joins of 27 pairs of elemental metals, the main method differed from the resistances measured in cold, mostly sputtered multilayers by a factor of 1.8 on average, with 16 too high, and several off by over threefold. A magnet counted by a quarter of the sum of its two spins' resistances. Without the 4 pairs that mix most in those samples the mean factor was 1.6. Where two pairs' measurements differ by over 75%, it ordered them rightly 83% of the time. Through a layer of h-BN it was many orders of magnitude under the one measurement, whose transferred sheet may not have been in clean contact. We found no usable measurement for a conducting liner, a residue or a compound's join. As a second code, SIESTA with TBtrans repeated 88 of our smaller junctions in PBEsol, on the same structures and by the same formula. Of those, 53 had a liner or residue, and 81 were drawn at random. It gave no result on 2 more. It hadn't finished 2 more. Our DFT code's whole resistance differed from SIESTA's by a median 1.9%, and by at most 17%.", "adhesion": "Works of adhesion missed our lab check, on 12 similar pairs, nearly all with Cu. Clean cells at 0 K differed from the measurements, most of which were made hot, by 99% of their size on average (10 too high).", "our_tests_of_these_stacks": "In 12 stacks, longer leads with refined k-points moved the resistance by under 4%, but by 9% through graphene. In eight, denser k-points moved the work by under 1%. Relaxing 4 Å more of each lead moved the work by up to 3%, and the resistance by up to 4% in six joins and by 5, 9 and 21% through three crystalline films. In 11 such stacks drawn at random, a search of twice the effort from another seed found a form over 0.01 J/m² lower once, by 0.08 J/m². The match matters more: Mo(001) | TiN(001) | Mo(001) had about three times the resistance and twice the adhesion with Mo[100] along TiN[110], atom for atom, as with their cube axes aligned, at 8:9 cells. ", "limits": "The film has no vacancies or grain boundaries, and its atoms are at rest, so it lacks a real film's own resistivity, and its resistance needn't rise with its thickness. A real liner is often amorphous, off its formula or oxidised. A small repeat has no widely spaced misfit dislocations, and fixes the crystals' orientation and strain."}, "layers_in_r²SCAN+rVV10": {"lower CuAl2": {"crystal": "θ phase", "surface_cells": 1, "principal_strains_in_the_plane_percent": [2.2, 1.1], "strain_along_the_normal_percent": -1.4}, "h-BN": {"crystal": "h-BN", "surface_cells": 4, "principal_strains_in_the_plane_percent": [-1.1, -2.1], "height_from_its_lowest_atom_to_its_highest_A": 0.12, "mean_and_largest_distance_of_an_atom_from_its_crystal's_site_A": [0.02, 0.06], "least_angle_between_its_closest_rows_(zigzag_in_the_sheet)_and_those_of_the_crystal_below_deg": 28}, "upper CuAl2": {"crystal": "θ phase", "surface_cells": 1, "principal_strains_in_the_plane_percent": [2.2, 1.1], "strain_along_the_normal_percent": -1.4, "least_angle_between_its_closest_rows_(zigzag_in_the_sheet)_and_those_of_the_crystal_below_deg": 28}, "atoms_added_to_the_lower_and_the_upper_lead's_perfect_face": [0, 0]}, "resistance": {"by_method": {"r²SCAN": {"specific_resistance_fOhm_m2": 33.6, "conductance_per_fOhm_m2": 0.02877, "perfect_crystal's_ballistic_conductance_per_fOhm_m2": 0.901, "percent_of_channels_reflected": 96.8, "program's_estimate_of_the_k_sum's_error_in_the_conductance_percent": 1.0}, "PBEsol": {"specific_resistance_fOhm_m2": 32.0, "conductance_per_fOhm_m2": 0.03021, "perfect_crystal's_ballistic_conductance_per_fOhm_m2": 0.936, "percent_of_channels_reflected": 96.8, "program's_estimate_of_the_k_sum's_error_in_the_conductance_percent": 1.0}, "LAK": {"specific_resistance_fOhm_m2": 35.0, "conductance_per_fOhm_m2": 0.02771, "perfect_crystal's_ballistic_conductance_per_fOhm_m2": 0.883, "percent_of_channels_reflected": 96.9, "program's_estimate_of_the_k_sum's_error_in_the_conductance_percent": 1.0}}, "range_across_methods_as_percent_of_their_mean": 8.7, "what_it_adds_to_a_via_of_10_by_10_nm_in_r²SCAN_ohm": 336}, "adhesion": {"h-BN | upper CuAl2": {"work_of_adhesion_J_m2": {"r²SCAN+rVV10": 0.42, "rev-vdW-DF2": 0.38, "vdW-DF-cx": 0.43}, "work_functions_of_the_parted_faces_in_r²SCAN+rVV10_eV": {"lower half": 3.69, "upper half": 4.43}}}, "other_low_forms": [{"r²SCAN+rVV10_energy_over_the_given_form_J_m2": 0.008, "r²SCAN_specific_resistance_fOhm_m2": 34.0, "doubts": ["Some of these results are doubtful; see the notes after them."], "notes_on_the_results": {"doubts": ["In r²SCAN: a crystal's potential in the slab strays from its bulk's by over 0.15 eV somewhere, so the slab may be too short."]}}], "with_copper_for_comparison": {"Cu(111) | one sheet of h-BN | Cu(111)": {"specific_resistance_fOhm_m2": {"r²SCAN": 11.7, "PBEsol": 9.24, "LAK": 14.3}, "work_of_adhesion_J_m2": {"r²SCAN+rVV10": 0.59, "rev-vdW-DF2": 0.46, "vdW-DF-cx": 0.57}}}, "bonds_and_charges_in_r²SCAN+rVV10": {"lower CuAl2 | h-BN": {"spacing_of_the_two_first_layers_A": 3.1, "their_ranges_of_heights_A": [0.0, 0.12], "pairs_of_the_two_materials": {"Al-B": {"shortest_A": 3.4}, "Al-N": {"shortest_A": 3.04}, "Cu-B": {"shortest_A": 3.8}, "Cu-N": {"shortest_A": 3.55}}, "atoms_at_the_interface": {"lower CuAl2": {"Al": {"atoms": 1, "mean_bader_charge_e": 1.02}}, "h-BN": {"B": {"atoms": 4, "mean_bader_charge_e": 2.32}, "N": {"atoms": 4, "mean_bader_charge_e": -2.34}}}}, "h-BN | upper CuAl2": {"spacing_of_the_two_first_layers_A": 3.1, "their_ranges_of_heights_A": [0.12, 0.0], "pairs_of_the_two_materials": {"B-Al": {"shortest_A": 3.41}, "B-Cu": {"shortest_A": 3.8}, "N-Al": {"shortest_A": 3.04}, "N-Cu": {"shortest_A": 3.55}}, "atoms_at_the_interface": {"h-BN": {"B": {"atoms": 4, "mean_bader_charge_e": 2.32}, "N": {"atoms": 4, "mean_bader_charge_e": -2.34}}, "upper CuAl2": {"Al": {"atoms": 1, "mean_bader_charge_e": 1.02}}}}, "the leads' deeper relaxed planes": {"lower CuAl2": {"Al": {"atoms": 4, "mean_bader_charge_e": 1.07}, "Cu": {"atoms": 2, "mean_bader_charge_e": -2.23}}, "upper CuAl2": {"Al": {"atoms": 4, "mean_bader_charge_e": 1.07}, "Cu": {"atoms": 2, "mean_bader_charge_e": -2.23}}}, "net_bader_charge_e_per_nm2": {"lower CuAl2": 0.2, "h-BN": -0.3, "upper CuAl2": 0.2}}, "notes": ["In r²SCAN, PBEsol and LAK: a crystal's potential in the slab strays from its bulk's by over 0.15 eV somewhere, so the slab may be too short."], "structure": {"about": "The relaxed slab. Its first 7 atoms and its next 7 are perfect crystal, which the lower and the upper lead continue.", "cell_A": [[4.8948, 0.0, 0.0], [-2.4474, 4.2836, 0.0], [0.0, 0.0, 38.0]], "atoms_A": [["Al", 0.0, 2.919, 10.677], ["Al", 2.447, 1.558, 9.323], ["Al", 0.0, -0.003, 9.323], ["Al", 0.0, 2.919, 7.97], ["Cu", 1.224, 0.778, 7.235], ["Cu", 3.671, 0.778, 7.235], ["Al", 2.447, 2.919, 6.5], ["Al", 1.223, 0.777, 27.454], ["Al", -1.224, 2.138, 28.808], ["Al", 1.223, 3.7, 28.808], ["Al", 1.223, 0.777, 30.161], ["Cu", 0.0, 2.919, 30.896], ["Cu", 2.447, 2.919, 30.896], ["Al", 3.671, 0.777, 31.631], ["Al", 0.0, 2.92, 15.965], ["Cu", 1.224, 0.778, 15.535], ["Cu", 3.671, 0.778, 15.534], ["Al", 2.447, 2.92, 14.907], ["Al", 0.001, 1.533, 13.442], ["Al", 2.447, 0.022, 13.442], ["Al", 2.447, 2.919, 12.142], ["Cu", 3.671, 0.778, 11.384], ["Cu", 1.224, 0.778, 11.383], ["B", -1.238, 2.195, 19.059], ["B", 1.216, 2.199, 19.061], ["B", 2.44, 0.057, 19.068], ["B", -0.014, 0.054, 19.072], ["N", -0.011, 2.915, 19.004], ["N", 2.436, 2.915, 19.05], ["N", 3.66, 0.773, 19.08], ["N", 1.213, 0.773, 19.126], ["Al", 1.224, 0.778, 22.166], ["Cu", 0.0, 2.919, 22.596], ["Cu", 2.447, 2.919, 22.597], ["Al", 3.671, 0.778, 23.224], ["Al", 1.223, 2.164, 24.689], ["Al", -1.223, 3.674, 24.689], ["Al", 3.671, 0.777, 25.989], ["Cu", 2.447, 2.919, 26.747], ["Cu", 0.0, 2.919, 26.748]]}, "run_times": ["r²SCAN+rVV10 relaxation of a bulk crystal, in our DFT code, 2 runs (6 atoms): 23 to 79 s each on 16 vCPUs (AMD EPYC 9755, Intel Xeon).", "r²SCAN+rVV10 relaxation of a bulk crystal, in our DFT code (4 atoms): 12 s on 8 vCPUs (AMD EPYC).", "r²SCAN+rVV10 relaxation of the bulk crystals on their common plane lattice, in our DFT code (6 atoms): 84 s on 16 vCPUs (Intel Xeon).", "search for the stack's forms with the learned potentials PET-MAD-XS and PET-MAD, 2 runs (40 atoms): 328 to 531 s each on 16 vCPUs (AMD EPYC).", "r²SCAN+rVV10 relaxation of the stack, in our DFT code, 3 runs (40 atoms): 280 to 321 s each on 16 vCPUs (Intel Xeon, Intel Xeon 6975P-C).", "r²SCAN+rVV10 single point, in our DFT code, 4 runs (16 to 40 atoms): 217 to 378 s each on 16 vCPUs (Intel Xeon, Intel Xeon 6975P-C).", "r²SCAN+rVV10 relaxation of one of the parted halves, in our DFT code, 2 runs (16 to 24 atoms): 25 to 225 s each on 16 vCPUs (AMD EPYC 9755, Intel Xeon).", "rev-vdW-DF2 relaxation of a bulk crystal, in our DFT code, 2 runs (6 atoms): 17 to 30 s each on 16 vCPUs (AMD EPYC, AMD EPYC 9755).", "rev-vdW-DF2 single point, in our DFT code, 3 runs (16 to 40 atoms): 69 to 157 s each on 16 vCPUs (AMD EPYC, AMD EPYC 9755, Intel Xeon).", "vdW-DF-cx relaxation of a bulk crystal, in our DFT code, 2 runs (6 atoms): 17 to 22 s each on 16 vCPUs (Intel Xeon, Intel Xeon 6975P-C).", "vdW-DF-cx single point, in our DFT code, 3 runs (16 to 40 atoms): 118 to 145 s each on 16 vCPUs (AMD EPYC, Intel Xeon, Intel Xeon 6975P-C).", "r²SCAN transmission in our DFT code, 4 runs (70 atoms): 296 to 8,554 s each on 16 vCPUs (AMD EPYC, AMD EPYC 9755, Intel Xeon 6975P-C).", "PBEsol transmission in our DFT code, 2 runs (70 atoms): 585 to 5,368 s each on 16 vCPUs (AMD EPYC 9755, Intel Xeon).", "LAK transmission in our DFT code, 2 runs (70 atoms): 918 to 5,282 s each on 16 vCPUs (Intel Xeon, Intel Xeon 6975P-C)."]}